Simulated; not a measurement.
{"formula": "La2SnSe4", "space_group": "C2/m", "property": "band gap", "method": {"name": "HSE06, without phonons or spin–orbit coupling, but for the values that name the coupling", "program": "dft", "known_error": "In our tests on 150 semiconductors to which it gave 1 to 4 eV, HSE06 missed the measured gap by 0.3 eV on average, and was up to about 1 eV too narrow in ionic ones."}, "notes": ["The change that spin–orbit coupling makes to the gap is from HSE06 made self-consistent with it.", "Coordinates of k are in the reciprocal axes of the conventional cell."], "values": {"band_gap_eV": 1.5, "gap_type": "indirect", "valence_top_at": "zone-boundary point k = (1, 0, 0)", "conduction_bottom_at": "zone-boundary point k = (1, 0, −0.5)", "least_direct_gap_eV": 1.78, "least_direct_gap_at": "zone-boundary point k = (1, 0, 0)", "band_gap_with_spin_orbit_eV": 1.46, "least_direct_gap_with_spin_orbit_eV": 1.74}, "structure": {"cell": {"a": 15.11, "b": 4.352, "c": 7.679, "beta": 117.2}, "sites": [["La", "4i", 0.2826, 0, 0.2888], ["Sn", "2a", 0, 0, 0], ["Se", "4i", 0.1224, 0, 0.4307], ["Se", "4i", 0.3574, 0, 0.99]], "relaxed_in": "r²SCAN+rVV10", "starting_structure": "a calculated one from the Alexandria database"}, "ground_state": {"method": "r²SCAN+rVV10", "program": "dft", "energy_above_hull_meV_per_atom": 146, "band_gap_eV": 1.27, "band_gap_with_spin_orbit_eV": 1.24, "magnetic_order": "none"}, "notes_on_the_results": {"notes": ["The remaining notes are on the crystal's structure and ground state.", "Another structure of this formula, one built by analogy in space group I-42d, lies 106 meV per atom below the crystal."]}, "run_times": {"this_property": ["HSE06 single point with band energies, 2 runs (7 atoms): 8 s (16 k-points, bands at 1 k-point) and 25 s (72 k-points, bands at 4 k-points) on 16 vCPUs (AMD EPYC).", "HSE06+SOC single point with band energies (7 atoms, 16 k-points, bands at 1 k-point): 47 s on 16 vCPUs (AMD EPYC).", "Together these used 21 vCPU-minutes."]}}